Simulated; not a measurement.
{"formula": "CrHfN2", "space_group": "R-3m", "property": "plasma frequency and Fermi velocity", "method": {"name": "r²SCAN", "program": "The DFT code and BoltzTraP2 26.3.1", "known_error": "In our tests on 28 metals, its plasma frequencies missed the measured ones by 13% in the median and were mostly too high, most of all in the magnets Fe and FeSn, at 1.7 and 2.6 times the measured."}, "notes": ["BoltzTraP2 interpolated the bands from 3818 irreducible k-points. The sums over the Fermi surface are at 300 K, without spin–orbit coupling. The plasma frequency is Drude's, unscreened. All electrons are taken to have one mean free path λ, which isn't calculated. Correlations that make electrons heavier are left out.", "These are the figures of the magnetic order that is given, and can change much with that order.", "The remaining notes are on the crystal's structure and ground state.", "r²SCAN can give a metal moments that are too large, or that the real one lacks, and can choose the wrong order.", "r²SCAN puts the magnetic metals Cr, Fe and Co too low in energy beside many of their compounds, so this crystal's energy above the hull may be too high."], "values": {"plasma_frequency_eV": 5.55, "rms_fermi_velocity_1e5_m_per_s": 7.49, "resistivity_times_mean_free_path_1e-16_ohm_m2": 12.5, "lowest_plasma_frequency_eV": 5.49, "highest_plasma_frequency_eV": 5.66, "resistivity_times_mean_free_path_along_best_axis_1e-16_ohm_m2": 12.2, "resistivity_times_mean_free_path_along_worst_axis_1e-16_ohm_m2": 12.7, "spin_polarisation_of_current_percent": -87}, "structure": {"cell": {"a": 3.131, "c": 14.413}, "sites": [["Cr", "3a", 0, 0, 0], ["Hf", "3b", 0, 0, 0.5], ["N", "6c", 0, 0, 0.2551]], "relaxed_in": "r²SCAN", "starting_structure": "a calculated one from the Alexandria database"}, "ground_state": {"method": "r²SCAN", "program": "dft", "energy_above_hull_meV_per_atom": 65, "magnetic_order": "ferromagnetic"}, "notes_on_the_results": {"notes": ["The plasma frequency is 5.49 eV in the ab plane and 5.66 along c, with a root mean square of 5.55.", "The resistivity times λ is 12.7 × 10⁻¹⁶ Ω m² in the ab plane and 12.2 along c, with a harmonic mean of 12.5.", "The mean plasma frequency is 1.42 eV for the majority spin and 5.36 eV for the minority spin, which add in squares. In these sums the two spins have 0.04 and 0.18 states per eV and atom, with root-mean-square velocities of 4.62 and 7.96 × 10⁵ m/s. With one relaxation time, the current's spin polarisation is 87%, in favour of the minority spin."]}, "run_times": {"this_property": ["r²SCAN single point with band energies, 9 runs (4 atoms, 5,292 k-points, spin-polarised): from 9 s (bands at 213 k-points) to 18 s (bands at 1,273 k-points) on 16 vCPUs (AMD EPYC), summing to 2.0 min.", "BoltzTraP2, band interpolation and Boltzmann transport, 3 runs (4 atoms, 5 bands): from 12 s (512 irreducible k-points) to 16 s (1,248 irreducible k-points) on 4 vCPUs (AMD EPYC), summing to 42 s.", "BoltzTraP2, band interpolation and Boltzmann transport (4 atoms, 5 bands, 3,818 irreducible k-points): 1.7 min on 32 vCPUs (AMD EPYC).", "Together these used 89 vCPU-minutes."]}}